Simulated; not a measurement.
{"formula": "AgBC4N4", "space_group": "P-43m", "property": "shifts of the vibrations at Γ with pressure", "method": {"name": "harmonic modes at Γ, from force constants by perturbation theory in r²SCAN, in cells with 2% less and more volume, with the shape and atoms relaxed", "program": "The DFT code, with our own scripts for the modes and their slopes", "known_error": "In our tests on 14 insulators without moments, half of 62 measured slopes, all under 10 cm⁻¹ per GPa, were met within 0.4, and nine in ten within 1.1."}, "notes": ["A Grüneisen parameter is −d ln ν/d ln V, and a slope is that times the frequency over the bulk modulus, both at zero pressure and 0 K.", "Under 50 cm⁻¹ neither a Grüneisen parameter nor a slope counts as a value, since a small error in the forces can change them much.", "In our tests, two codes' Grüneisen parameters differed by up to 0.15 for lines above 170 cm⁻¹, and mostly by up to 0.4 for those from 90 to 150, and none under 90 was compared. For a line near 90 cm⁻¹ that pressure softens fast, they were −5.9 and −4.4.", "Polar modes are taken at their transverse frequencies.", "The remaining notes are on the crystal's structure and ground state.", "The gap in r²SCAN is typically 20 to 30% too narrow, by our tests."], "caution": "Some of these results are doubtful; see the notes after them.", "structure": {"cell": {"a": 5.744}, "sites": [["Ag", "1a", 0, 0, 0], ["B", "1b", 0.5, 0.5, 0.5], ["C", "4e", 0.3408, 0.3408, 0.3408], ["N", "4e", 0.2251, 0.2251, 0.2251]], "relaxed_in": "r²SCAN", "starting_structure": "a calculated one from the Materials Project"}, "values": {"highest_mode_slope_cm-1_per_GPa": 11.9, "highest_mode_gruneisen_parameter": 0.19, "least_gruneisen_parameter_of_modes_from_50_cm-1": -1.15, "modes": [{"frequency_cm-1": 40, "symmetry": "T1", "allowed_in": "neither Raman nor infrared", "gruneisen_parameter": null, "slope_cm-1_per_GPa": null, "kinetic_energy_and_motion": "N 76%, C 24%; turns BC₄N₄ groups"}, {"frequency_cm-1": 87, "symmetry": "T2", "allowed_in": "Raman and infrared", "gruneisen_parameter": -0.1, "slope_cm-1_per_GPa": -0.1, "kinetic_energy_and_motion": "Ag 45%, N 43%"}, {"frequency_cm-1": 139, "symmetry": "E", "allowed_in": "Raman", "gruneisen_parameter": -1.1, "slope_cm-1_per_GPa": -4.3, "kinetic_energy_and_motion": "N 93%; bends BC₄N₄ groups"}, {"frequency_cm-1": 222, "symmetry": "T2", "allowed_in": "Raman and infrared", "gruneisen_parameter": 1.37, "slope_cm-1_per_GPa": 8.3, "kinetic_energy_and_motion": "N 55%, C 26%; bends BC₄N₄ groups"}, {"frequency_cm-1": 329, "symmetry": "T1", "allowed_in": "neither Raman nor infrared", "gruneisen_parameter": -1.15, "slope_cm-1_per_GPa": -10.3, "kinetic_energy_and_motion": "C 76%, N 24%; bends BC₄N₄ groups"}, {"frequency_cm-1": 509, "symmetry": "T2", "allowed_in": "Raman and infrared", "gruneisen_parameter": 0.15, "slope_cm-1_per_GPa": 2.1, "kinetic_energy_and_motion": "C 76%, N 24%; bends BC₄N₄ groups"}, {"frequency_cm-1": 532, "symmetry": "E", "allowed_in": "Raman", "gruneisen_parameter": -0.17, "slope_cm-1_per_GPa": -2.5, "kinetic_energy_and_motion": "C 93%; bends BC₄N₄ groups"}, {"frequency_cm-1": 544, "symmetry": "A1", "allowed_in": "Raman", "gruneisen_parameter": 1.14, "slope_cm-1_per_GPa": 16.8, "kinetic_energy_and_motion": "N 59%, C 41%; stretches B–C symmetrically"}, {"frequency_cm-1": 958, "symmetry": "T2", "allowed_in": "Raman and infrared", "gruneisen_parameter": 0.54, "slope_cm-1_per_GPa": 14.1, "kinetic_energy_and_motion": "B 80%; stretches B–C antisymmetrically"}, {"frequency_cm-1": 2313, "symmetry": "T2", "allowed_in": "Raman and infrared", "gruneisen_parameter": 0.18, "slope_cm-1_per_GPa": 11.6, "kinetic_energy_and_motion": "C 58%, N 42%; stretches C–N"}, {"frequency_cm-1": 2321, "symmetry": "A1", "allowed_in": "Raman", "gruneisen_parameter": 0.19, "slope_cm-1_per_GPa": 11.9, "kinetic_energy_and_motion": "C 59%, N 41%; stretches C–N"}], "bulk_modulus_GPa": 37}, "ground_state": {"method": "r²SCAN", "program": "dft", "energy_above_hull_meV_per_atom": 585, "magnetic_order": "none"}, "notes_on_the_results": {"notes": ["Its harmonic spectrum, by frozen waves, leaves it unsettled whether any mode is imaginary. The lowest came out at 6i cm⁻¹ at R."]}, "run_times": {"this_property": ["r²SCAN relaxation in a fixed cell, 3 runs (10 atoms, 256 k-points): from 15 s (4 steps) to 19 s (2 steps) on 4 vCPUs (AMD EPYC), summing to 50 s.", "r²SCAN DFPT Γ-point phonons with their ground state, 3 runs (10 atoms, 54 k-points): 38 to 42 s each on 4 vCPUs (Intel Xeon), summing to 2.0 min.", "Together these used 11 vCPU-minutes."]}}